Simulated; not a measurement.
{"formula": "Y2Cu3Ag", "space_group": "P4mm", "property": "Bader charges", "method": {"name": "r²SCAN, with Bader's analysis of the density", "program": "our DFT code", "known_error": "In our tests on over 100 crystals, our DFT code's and VASP's mean charges of an element differed by 0.01 e in the median, and by about 0.3 e at most, in perchlorates, where our DFT code's match a calculation with all the electrons."}, "notes": ["Sites are numbered by element in the order of the structure's list, and are given only where an element's atoms differ by 0.05 e or more.", "A Bader charge is not an oxidation state: in a salt it's usually smaller, and in an alloy it also counts how the atoms share the space.", "Our own script averages the atoms' charges, and gives any maximum of the density on a bond between two like atoms of a non-metal or metalloid to those atoms.", "Electrons between the atoms, as in an electride, count as an atom's unless the density has a maximum there."], "values": {"mean_charges_e": {"Y": 1.57, "Cu": -0.76, "Ag": -0.85}, "charges_of_unlike_sites_e": {"Cu1": -0.79, "Cu2": -0.68, "Cu3": -0.82}, "mean_basin_volumes_Å3": {"Y": 15.4, "Cu": 19.0, "Ag": 22.7}}, "structure": {"cell": {"a": 3.509, "c": 8.965}, "sites": [["Y", "1a", 0, 0, 0], ["Y", "1b", 0.5, 0.5, 0.4811], ["Cu", "1a", 0, 0, 0.3098], ["Cu", "1a", 0, 0, 0.6596], ["Cu", "1b", 0.5, 0.5, 0.1715], ["Ag", "1b", 0.5, 0.5, 0.8059]], "relaxed_in": "r²SCAN", "starting_structure": "a calculated one from the Open Quantum Materials Database"}, "ground_state": {"method": "r²SCAN", "program": "our DFT code", "energy_above_hull_meV_per_atom": 98, "magnetic_order": "none"}, "run_times": {"this_property": ["Our DFT code, r²SCAN single point with Bader charges (6 atoms, 784 k-points): 46 s on 4 vCPUs (Intel Xeon)."]}}